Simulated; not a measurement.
{"formula": "C2H4N4O2S2", "space_group": "P2_1/c", "property": "band gap", "method": {"name": "HSE06, without phonons or spin–orbit coupling, but for the values that name the coupling", "program": "dft", "known_error": "In our tests on crystals of molecules or rare-gas atoms, HSE06's gap was 2 to 4.6 eV narrower than our G₀W₀'s and 3.8 narrower than one measured band gap, though 0.3 above one edge of absorption."}, "notes": ["HSE06's band edges were sought on its k-mesh, at points where the ground state's bands lie at or near their edges, and where its own levels pointed to a narrower gap. So a place that symmetry doesn't fix is usually taken from those bands, and is only rough.", "Coordinates of k are in the reciprocal axes of the conventional cell."], "structure": {"cell": {"a": 7.212, "b": 10.693, "c": 10.507, "beta": 129.4}, "sites": [["C", "4e", 0.0166, 0.2063, 0.1475], ["C", "4e", 0.259, 0.1385, 0.6555], ["H", "4e", 0.0583, 0.6222, 0.2179], ["H", "4e", 0.2239, 0.5686, 0.4221], ["H", "4e", 0.2041, 0.6287, 0.6759], ["H", "4e", 0.3438, 0.5893, 0.8841], ["O", "4e", 0.3271, 0.5643, 0.0581], ["O", "4e", 0.4574, 0.0286, 0.1424], ["N", "4e", 0.0174, 0.7162, 0.492], ["N", "4e", 0.1095, 0.6309, 0.3324], ["N", "4e", 0.1192, 0.1941, 0.5142], ["N", "4e", 0.3196, 0.5721, 0.7791], ["S", "4e", 0.2361, 0.192, 0.8008], ["S", "4e", 0.458, 0.017, 0.6996]], "relaxed_in": "r²SCAN+rVV10", "starting_structure": "a measured one from the Crystallography Open Database"}, "values": {"band_gap_eV": 4.25, "gap_type": "indirect, but nearly direct", "valence_top_at": "near k = (0.3, 0, 0)", "conduction_bottom_at": "Γ", "least_direct_gap_eV": 4.27, "least_direct_gap_at": "Γ", "band_gap_with_spin_orbit_eV": 4.25}, "ground_state": {"method": "r²SCAN+rVV10", "program": "dft", "energy_above_hull_meV_per_atom": 251, "band_gap_eV": 3.36, "magnetic_order": "none"}, "notes_on_the_results": {"notes": ["Spin–orbit coupling doesn't change the gap in r²SCAN on this structure, and so is taken not to change HSE06's."]}, "run_times": {"this_property": ["HSE06 single point with band energies (56 atoms, 12 k-points, bands at 7 k-points): 38 s on 16 vCPUs (Intel Xeon).", "r²SCAN single point, 2 runs (56 atoms): 17 s (16 k-points) and 19 s (60 k-points) on 16 vCPUs (Intel Xeon).", "r²SCAN single point with band energies, 2 runs (56 atoms, 16 k-points): 24 s (bands at 68 k-points) and 24 s (bands at 15 k-points) on 16 vCPUs (Intel Xeon).", "r²SCAN+SOC single point with band energies (56 atoms, 16 k-points, with a search for the band edges over many further k-points): 36 s on 16 vCPUs (Intel Xeon).", "Together these used 42 vCPU-minutes.", "Of these, the runs added for a study of the band edges with spin–orbit coupling (methods run: r²SCAN, r²SCAN+SOC) used 32 vCPU-minutes.", "A calculation may also rest on runs that weren't added for it."]}}